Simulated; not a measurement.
{"formula": "Ca3LaS4", "space_group": "Cmmm", "property": "Bader charges", "method": {"name": "r²SCAN, with Bader's analysis of the density", "program": "our DFT code", "known_error": "In our tests on over 100 crystals, our DFT code's and VASP's mean charges of an element differed by 0.01 e in the median, and by about 0.3 e at most, in perchlorates, where our DFT code's match a calculation with all the electrons."}, "notes": ["A Bader charge is not an oxidation state: in a salt it's usually smaller, and in an alloy it also counts how the atoms share the space.", "Our own script averages the atoms' charges, and gives any maximum of the density on a bond between two like atoms of a non-metal or metalloid to those atoms.", "Electrons between the atoms, as in an electride, count as an atom's unless the density has a maximum there."], "structure": {"cell": {"a": 8.144, "b": 11.491, "c": 4.053}, "sites": [["Ca", "2a", 0, 0, 0], ["Ca", "4f", 0.25, 0.25, 0.5], ["La", "2b", 0.5, 0, 0], ["S", "4h", 0.2427, 0, 0.5], ["S", "4i", 0, 0.2473, 0]], "relaxed_in": "r²SCAN", "starting_structure": "a calculated one from the Alexandria database"}, "values": {"mean_charges_e": {"Ca": 1.48, "La": 1.71, "S": -1.54}, "mean_basin_volumes_Å3": {"Ca": 13.5, "La": 21.9, "S": 31.8}}, "ground_state": {"method": "r²SCAN", "program": "our DFT code", "energy_above_hull_meV_per_atom": 48, "magnetic_order": "none"}, "run_times": {"this_property": ["Our DFT code, r²SCAN single point with Bader charges (8 atoms, 432 k-points): 20 s on 4 vCPUs (AMD EPYC)."]}}